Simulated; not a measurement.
{"step": "RhF6* + B* → RhF5* + BF*", "face": "Rh(111)", "about": "Part of a network of reactions for the thermal atomic layer deposition of Rh on itself. The slab was cut from the crystal at rev-vdW-DF2's lattice (a = 3.811 Å), and is 6.6 Å thick, with its lowest 50% of atoms held. In rev-vdW-DF2's tests of this slab with Cl, CO and an adatom, a finer k-mesh than the energies' moved an energy of adsorption by up to 0.01 eV (0.6%), a wider cell (where the site was the same) by 0.04 eV (2.1%), and more held layers by 0.06 eV (3.0%), where the percentages are of those energies' mean size. The clean slab has no moment in rev-vdW-DF2, but r²SCAN+rVV10 has a magnetic state that is 3 meV an atom lower, which isn't used.", "method": "Plane-wave PAW DFT in our DFT code. rev-vdW-DF2 made the structures and vibrations, from starts that learned potentials proposed, and r²SCAN+rVV10, optB88-vdW and RPBE are single points on those structures. optB88-vdW is close kin to rev-vdW-DF2, so their agreement shows little, and RPBE has no dispersion, so it binds large fragments too weakly. A star marks what is adsorbed. Each fragment is alone in its cell on a clean face, where a film that grows is crowded and rough. Energies are electronic, with no zero-point energy unless they say so. The slab is Rh64, with its lowest 32 atoms held, in a cell of 1.01 nm² by 25 Å, with a dipole correction. Its k-mesh is 2×2 shifted for structures and 3×3 shifted for energies, which are extrapolated from a Gaussian smearing of 0.2 eV. Each energy had a search for lower electronic states. rev-vdW-DF2's also tested for a magnet, and the other methods have spin only where it found one. Wavenumbers are with the slab held still, so by the reduced mass the stretch of a bond to one of its atoms is too low, by up to about half where that atom is much the lighter. Reactants and products are each at their lowest found, and apart, from runs that aren't among those timed here. For a metal complex that any cycle doses, a whole silane, H2, O2, O3 and N2O, that is only among the forms in which it lands from the gas. Atoms count as bonded within 1.22 times the sum of their covalent radii plus 0.1 Å, and hollows of different stacking aren't told apart.", "search": "The learned potential PET-MAD began 18 scans and 40 guesses with the bonds half made, and refined the lowest, which it also tried at 24 other places. Another learned potential climbed from 32 copies of the lowest tops. DFT tried 4 of the lowest paths, and a lower one may exist. Moves between sites and conformers are taken to be faster than the step. One calculator jumped between all these structures, which is the likely cause of any warning on its trajectory's energy.", "known_errors": ["Against 15 barriers of small molecules on Ru, Rh, Ir and NiAl, derived from measurements (three are those of functionals that match molecular beams, one of them RPBE), the mean absolute error was 0.41 eV (46% of the mean size) in rev-vdW-DF2, 0.50 (55%) in r²SCAN+rVV10, 0.35 (39%) in optB88-vdW and 0.16 (18%) in RPBE. On average rev-vdW-DF2 put the 7 from the gas 0.56 eV (77%) too low, the 5 splittings on the surface 0.29 eV (31%) too low and the 3 recombinations 0.28 eV (22%) too high. In rev-vdW-DF2, 29 differences between them of over 0.2 eV (0.87 on average) were 58% off, and 86% had the right sign. So rev-vdW-DF2 missed our pass mark (0.2 eV and 25%, with differences under 50% off and 85% right in sign). RPBE met it. Trends between faces are barely tested. No measured case had a halogen, a precursor or a large ligand, or was on Mo or a silicide.", "In all 26 whole reactions that were checked against tabulated enthalpies (of metal halides, carbonyls and RuO₄), all four methods put the way from the gaseous precursor to the film too far uphill, by a mean 1.6 to 1.9 eV a molecule (47% to 57% of the mean size). Their spread doesn't show this error, and how it's shared among the steps is unknown.", "A random 162 steps were searched again on PET-MAD alone, about three times as hard and from another seed. In rev-vdW-DF2 its top was over 0.1 eV lower (about 14% of a typical barrier) in 24, and that much higher in 11. Only 10 of the lower ones were converged saddles that lead to the products, and those were at most 0.5 eV lower.", "As a test of the program alone, VASP made r²SCAN+rVV10 single points on the same structures for 1099 steps of smaller fragments without spin. Its barriers differed from our DFT code's by a mean 0.004 eV (0.6% of their mean size), and by at most 0.03."], "outcome": "The top is a saddle that was converged on DFT's forces, with a negative curvature along its mode. DFT relaxations from its two sides gave the structures before and after it. Those could stop at 0.05 eV/Å, so either may be a shelf and no true minimum.", "top_above_the_reactants_eV": {"rev-vdW-DF2": 0.5, "r²SCAN+rVV10": 0.47, "optB88-vdW": 0.49, "RPBE": 0.68, "range": "0.21 eV, 39% of their mean size (0.03 eV without RPBE)"}, "reaction_energy_eV": {"rev-vdW-DF2": -3.22, "r²SCAN+rVV10": -3.47, "optB88-vdW": -3.19, "RPBE": -2.88, "range": "0.59 eV, 18% of their mean size (0.28 eV without RPBE)", "signs": "agree"}, "rates": {"about": "By transition-state theory, at kT/h over the highest in free energy of the top and the two sides, with no tunnelling, diffusion or count of equivalent paths. Where two fragments meet, a constant is per site, and is to be multiplied by both coverages. The adsorbate's atoms vibrate harmonically on a rigid slab, with imaginary modes and those under 50 cm⁻¹ raised to that, which understates the entropy of what is loosely bound.", "°C": [200, 300, 400], "forward": {"rev-vdW-DF2_zero_point_change_to_the_top_eV": -0.01, "rev-vdW-DF2_prefactor_over_the_top_at_300_°C_per_s": "1.9e+12", "log10_rate_constant_per_s": {"rev-vdW-DF2": [7.1, 8.0, 8.7], "r²SCAN+rVV10": [7.4, 8.3, 8.9], "optB88-vdW": [7.2, 8.1, 8.7], "RPBE": [5.1, 6.4, 7.3], "range": [2.3, 1.9, 1.6], "range_without_RPBE": [0.3, 0.3, 0.2]}}, "backward": {"rev-vdW-DF2_zero_point_change_to_the_top_eV": -0.02, "rev-vdW-DF2_prefactor_over_the_top_at_300_°C_per_s": "2.8e+12", "log10_rate_constant_per_s": {"rev-vdW-DF2": [-27.0, -20.1, -15.3], "r²SCAN+rVV10": [-29.3, -22.0, -16.9], "optB88-vdW": [-26.6, -19.8, -15.0], "RPBE": [-25.3, -18.7, -14.1], "range": [4.0, 3.3, 2.8], "range_without_RPBE": [2.7, 2.2, 1.9]}}}, "in_rev-vdW-DF2": {"apart": {"RhF6*": "F to 1 Rh (×3)", "B*": "B to 3 Rh", "RhF5*": "Rh to 2 Rh; F to 1 Rh (×4)", "BF*": "B to 3 Rh"}, "along_the_path": {"before": {"eV_against_the_top_on_the_structures_mesh": -0.02, "parting_Rh1–F2_Å": 1.87, "forming_F2–B8_Å": 3.46, "bonded": "F to 1 Rh (×3); B to 3 Rh"}, "top": {"eV_against_the_top_on_the_structures_mesh": 0.0, "parting_Rh1–F2_Å": 1.89, "forming_F2–B8_Å": 2.81, "bonded": "F to 1 Rh (×2); F to 2 Rh; B to 3 Rh"}, "after": {"eV_against_the_top_on_the_structures_mesh": -2.22, "parting_Rh1–F2_Å": 3.33, "forming_F2–B8_Å": 1.31, "bonded": "F to 1 Rh (×3); B to 3 Rh"}}, "at_the_top": {"bonds_to_the_slab_Å": {"F3–Rh(s)": [2.04], "F4–Rh(s)": [2.15, 2.39], "F6–Rh(s)": [2.12], "B8–Rh(s)": [1.95, 1.96, 2.03]}, "own_bonds_Å": {"Rh1–F2": 1.89, "Rh1–F3": 2.04, "Rh1–F4": 2.06, "Rh1–F5": 1.87, "Rh1–F6": 2.02, "Rh1–F7": 1.87}, "bader_charge_e": -0.96, "bader_charges_e": {"Rh1": 1.82, "F2": -0.5, "F3": -0.59, "F4": -0.6, "F5": -0.47, "F6": -0.59, "F7": -0.47, "B8": 0.44}, "work_function_eV": {"clean": 5.43, "with_it": 7.54}, "d_band_centre_of_the_bonded_atoms_when_clean_eV": -1.77, "moment_of_the_cell_μB": 0.83, "largest_move_of_a_slab_atom_Å": 0.13, "wavenumbers_cm-1": "39i 36 59 65 98 130 166 175 199 209 220 234 278 314 330 388 397 417 438 493 536 582 611 627", "structure_Å": "Rh1 0.00 0.00 3.13; F2 1.77 0.33 3.70; F3 0.15 1.73 2.05; F4 0.82 -1.40 1.86; F5 -0.83 1.14 4.35; F6 -1.70 -0.35 2.11; F7 -0.25 -1.51 4.20; B8 2.97 0.45 1.16; Rh(s) 0.13 1.97 0.03; Rh(s) 0.16 -2.76 0.01; Rh(s) 1.50 -0.43 0.07; Rh(s) -1.26 -0.39 0.03; Rh(s) 4.30 -0.45 0.06; Rh(s) 2.87 2.05 0.04"}}, "notes": ["RhF6* is taken as it lands from the gas, with no full bond from its Rh to the slab. A form with one may be much lower, and may be the one in which it lands on another face.", "The top's structure and vibrations were found without spin. Its single point has spin, which lowers it by 0.02 eV in rev-vdW-DF2."], "doubts": ["Some of these results are doubtful; see the notes after them."], "notes_on_the_results": {"doubts": ["RhF6* has a moment, but r²SCAN+rVV10 would make the whole slab a magnet. So that method ran without spin, and its energy includes rev-vdW-DF2's change with spin, of -0.07 eV.", "The top has a moment, but r²SCAN+rVV10 would make the whole slab a magnet. So that method ran without spin, and its energy includes rev-vdW-DF2's change with spin, of -0.04 eV."]}, "run_times": ["a search for a fragment's poses with the learned potential PET-MAD (71 atoms): 843 s on 16 vCPUs (AMD EPYC).", "a search for a step's saddles with the learned potential PET-MAD (72 atoms): 1,659 s on 16 vCPUs (AMD EPYC).", "rev-vdW-DF2 search for a saddle and its ends in our DFT code, with the learned potential PET-MAD choosing the steps, 2 runs (72 atoms): 1,039 to 1,128 s each on 16 vCPUs (AMD EPYC, Intel Xeon).", "rev-vdW-DF2 relaxation of a slab in our DFT code (64 atoms): 27 s on 16 vCPUs (AMD EPYC).", "rev-vdW-DF2 single point on a slab in our DFT code, with a search for lower electronic states, 4 runs (64 to 72 atoms): 18 to 733 s each on 16 vCPUs (AMD EPYC, Intel Xeon).", "r²SCAN+rVV10 single point on a slab in our DFT code, with a search for lower electronic states, 2 runs (64 to 72 atoms): 101 to 954 s each on 16 vCPUs (AMD EPYC, Intel Xeon).", "optB88-vdW single point on a slab in our DFT code, with a search for lower electronic states, 2 runs (64 to 72 atoms): 40 to 550 s each on 16 vCPUs (AMD EPYC, Intel Xeon).", "RPBE single point on a slab in our DFT code, with a search for lower electronic states, 2 runs (64 to 72 atoms): 29 to 359 s each on 16 vCPUs (AMD EPYC, Intel Xeon).", "searches for saddles and their ends with a learned potential, and not DFT (72 atoms): 17 s on one shared H100.", "rev-vdW-DF2 force constants of an adsorbate by finite differences in our DFT code, 2 runs (72 atoms): 368 to 553 s each on 16 vCPUs (AMD EPYC)."]}